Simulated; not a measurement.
{"formula": "NiPt2Cu", "space_group": "P4/mmm", "property": "plasma frequency and Fermi velocity", "method": {"name": "r²SCAN", "program": "The DFT code and BoltzTraP2 26.3.1", "known_error": "In our tests on 28 metals, its plasma frequencies missed the measured ones by 13% in the median and were mostly too high, most of all in the magnets Fe and FeSn, at 1.7 and 2.6 times the measured."}, "notes": ["BoltzTraP2 interpolated the bands from 343 irreducible k-points. The sums over the Fermi surface are at 300 K, without spin–orbit coupling. The plasma frequency is Drude's, unscreened. All electrons are taken to have one mean free path λ, which isn't calculated. Correlations that make electrons heavier are left out.", "These are the figures of the magnetic order that is given, and can change much with that order.", "The remaining notes are on the crystal's structure and ground state.", "r²SCAN can give a metal moments that are too large, or that the real one lacks, and can choose the wrong order."], "structure": {"cell": {"a": 3.862, "c": 3.566}, "sites": [["Ni", "1a", 0, 0, 0], ["Pt", "2e", 0, 0.5, 0.5], ["Cu", "1c", 0.5, 0.5, 0]], "relaxed_in": "r²SCAN", "starting_structure": "a calculated one from the Alexandria database"}, "values": {"plasma_frequency_eV": 6.26, "rms_fermi_velocity_1e5_m_per_s": 5.41, "resistivity_times_mean_free_path_1e-16_ohm_m2": 7.76, "lowest_plasma_frequency_eV": 5.94, "highest_plasma_frequency_eV": 6.41, "resistivity_times_mean_free_path_along_best_axis_1e-16_ohm_m2": 7.46, "resistivity_times_mean_free_path_along_worst_axis_1e-16_ohm_m2": 8.44, "spin_polarisation_of_current_percent": 23}, "ground_state": {"method": "r²SCAN", "program": "dft", "energy_above_hull_meV_per_atom": 24, "magnetic_order": "ferromagnetic"}, "notes_on_the_results": {"notes": ["The plasma frequency is 6.41 eV in the ab plane and 5.94 along c, with a root mean square of 6.26.", "The resistivity times λ is 7.46 × 10⁻¹⁶ Ω m² in the ab plane and 8.44 along c, with a harmonic mean of 7.76.", "The mean plasma frequency is 4.91 eV for the majority spin and 3.87 eV for the minority spin, which add in squares. In these sums the two spins have 0.21 and 0.47 states per eV and atom, with root-mean-square velocities of 7.57 and 4.05 × 10⁵ m/s. With one relaxation time, the current's spin polarisation is 23%, in favour of the majority spin."]}, "run_times": {"this_property": ["r²SCAN single point with band energies, 3 runs (4 atoms, 3,888 k-points, spin-polarised): from 11 s (bands at 140 k-points) to 36 s (bands at 320 k-points) on 16 vCPUs (Intel Xeon), summing to 64 s.", "BoltzTraP2, band interpolation and Boltzmann transport, 2 runs (4 atoms, 18 bands): 37 s (343 irreducible k-points) and 38 s (140 irreducible k-points) on 4 vCPUs (Intel Xeon).", "Together these used 22 vCPU-minutes."]}}